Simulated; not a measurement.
{"material": "amorphous Ge₂₉Se₆₅Te₆", "family": "infrared chalcogenide glasses", "design": {"base": "Se", "second": "Te", "second_percent": 6, "third": "Ge", "third_percent": 29, "fourth": null, "fourth_percent": 0}, "nominal_atomic_percent": {"Ge": 29.0, "Se": 65.0, "Te": 6.0}, "method": "A learned potential (a NEP) cooled 6 melts of about 100 atoms (starting temperature 1200 K) at 0.7 K/ps, under 0.3 GPa, and another, PET-MAD, annealed them. r²SCAN+rVV10 then relaxed each glass's atoms and volume at 0 K. The melts were cooled under a load, which was chosen to bring six trial glasses near their measured densities. So fast a quench leaves more disorder than a real glass has, and the composition may really crystallise or unmix. VASP then calculated the cells in r²SCAN+rVV10 at one k-point, without spin. A cell counts as relaxed if no force is over 0.15 eV/Å. A learned potential proposes how the ions follow a strain or a field, and directions in which it slides are pinned. That can leave one cell's modulus a fifth too high. The moduli are Voigt's averages, an upper bound. Neighbours are counted within 0.4 Å of the sum of their covalent radii but not across four-membered rings, and their means are over the atoms. The mean bond length averages each kind of bond's median. The formation energy is from the elements' crystals and molecules, whose runs had their own cutoff and k-meshes, with no correction. The electrons' responses are plain r²SCAN's. The spectrum is of independent electrons on a finer mesh, with the empty bands raised by HSE06's shift. Tauc's line is fitted where α is 100,000 to 400,000 per cm. The index is at 1550 nm, from that spectrum alone. The index leaves out the defects' absorption, below the Tauc gap or under 0.25 eV in r²SCAN. A nearly gapless cell's index can be a fifth from the others'.", "check_against_measurements": {"summary": "Against measurements on chalcogenide films and glasses, this method's mean error, and its root-mean-square error in a change, were: density 3% low and 4% (32 cases, and 1 with no value); Young's modulus 14% low and 20% (32 cases); index 7% high and 11% (18 cases); dielectric constant κ 4% high and 24% (8 cases, and 2 with no value); Tauc gap 22% low and 29% (27 cases). Over amorphous materials of all sorts, they were 1% high and 2% for 50 bond lengths, and 1% high and 13% for 53 coordination numbers. Between like materials the Tauc gap did no better than predicting no change. There were too few cases to judge dielectric constant κ. No formation energy or thermal conductivity was compared.", "properties": {"density": {"bar": "met", "least_change_taken_as_resolved": "10%"}, "Young's modulus": {"bar": "missed, with an error in a change of 20%, against a bar of 13% and 44% for predicting no change", "least_change_taken_as_resolved": "22%"}, "refractive index": {"bar": "missed, with an error in a change of 11%, against a bar of 3.5% and 22% for predicting no change", "least_change_taken_as_resolved": "13%"}, "mean bond length": {"bar": "missed, with an error in a change of 2.7% among films, against a bar of 2% and 22% for predicting no change", "least_change_taken_as_resolved": "4%"}, "mean coordination number": {"bar": "missed, with an error in a change of 13% (15% among films), against a bar of 10% and 69% for predicting no change", "least_change_taken_as_resolved": "17%"}}, "failed": {"Tauc gap, between like materials": "an error in a change of 29%, against a bar of 9% and 24% for predicting no change"}}, "remarks": ["Tauc's line is fitted to the cells' mean r²SCAN spectrum of independent electrons, raised by that much, where α is 100,000 to 400,000 cm⁻¹."], "density_g_per_cm3": {"mean": 4.297, "standard_error": 0.034, "cells": 6}, "youngs_modulus_gpa": {"mean": 16.112, "standard_error": 0.36, "cells": 6}, "refractive_index": {"mean": 2.588, "standard_error": 0.018, "cells": 4}, "static_dielectric_constant": {"mean": 8.992, "standard_error": 0.387, "cells": 4}, "tauc_gap_ev": {"mean": 1.423, "standard_error": 0.052, "cells": 4}, "mean_coordination": {"mean": 2.59, "standard_error": 0.004, "cells": 6}, "mean_bond_length_angstrom": {"mean": 2.401, "standard_error": 0.001, "cells": 6}, "formation_energy_ev_per_atom": {"mean": -0.166, "standard_error": 0.002, "cells": 6}, "reuss_lower_bound_on_youngs_modulus_gpa": 13.536, "neighbours": {"Ge": {"Ge": {"number": 0.046, "median_distance_angstrom": 2.481}, "Se": {"number": 3.839, "median_distance_angstrom": 2.383}, "Te": {"number": 0.086, "median_distance_angstrom": 2.619}}, "Se": {"Ge": {"number": 1.713, "median_distance_angstrom": 2.383}, "Se": {"number": 0.164, "median_distance_angstrom": 2.353}, "Te": {"number": 0.141, "median_distance_angstrom": 2.554}}, "Te": {"Ge": {"number": 0.417, "median_distance_angstrom": 2.619}, "Se": {"number": 1.528, "median_distance_angstrom": 2.554}, "Te": {"number": 0.167, "median_distance_angstrom": 2.812}}}, "spectrum": {"note": "Near and below the gap it includes the defect states that so fast a quench leaves.", "photon_energy_ev": [0.4, 0.9, 1.4, 1.9, 2.4, 2.9, 3.4, 3.9, 4.4], "epsilon_2": [0.0, 0.0, 0.174, 1.215, 2.96, 4.871, 5.728, 5.666, 5.629]}, "notes_on_the_results": {"remarks": ["HSE06's highest filled and lowest empty levels at Γ, which may be a defect's, lie 1.33, 1.48, 1.34, 1.41 eV apart in the cells. It puts the six levels on each side of the gap 0.54 eV further apart, on average, than r²SCAN does.", "The cells' own indices are 2.628, 2.561, 2.608, 2.553, and those cells' mean density is 4.312 g/cm³."]}, "run_times": ["melt and quench on a learned NEP in LAMMPS, and an anneal on PET-MAD-S 1.6, 6 runs (100 atoms): 1,108 to 1,521 s each on 4 vCPUs (AMD EPYC).", "r²SCAN+rVV10 relaxation in VASP, 6 runs (100 atoms): 344 to 3,184 s each on 16 vCPUs (AMD EPYC, Intel Xeon).", "r²SCAN response to a field in VASP, 4 runs (100 atoms): 2,121 to 2,799 s each on 16 vCPUs (AMD EPYC, Intel Xeon).", "r²SCAN+rVV10 force constants in VASP, 4 runs (100 atoms): 357 to 1,130 s each on 16 vCPUs (AMD EPYC, Intel Xeon).", "r²SCAN+rVV10 elastic constants in VASP, 6 runs (100 atoms): 970 to 1,859 s each on 16 vCPUs (AMD EPYC).", "HSE06 levels in VASP, 4 runs (100 atoms): 129 to 296 s each on 16 vCPUs (AMD EPYC, Intel Xeon).", "r²SCAN optical spectrum in VASP, 4 runs (100 atoms): 439 to 660 s each on 16 vCPUs (AMD EPYC)."]}